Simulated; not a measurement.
{"formula": "Sr2Au3ZnGe4", "space_group": "P-4m2", "property": "orbital make-up of the electronic states", "method": {"name": "r²SCAN, with Löwdin's projections of the states", "program": "our DFT code", "known_error": "In our tests on 61 crystals, our DFT code and VASP agreed within 0.05 eV on a centre and 1 point on a share nine times in ten, but another choice of orbitals often changes a share by 10 to 60% of itself, and typically moves a centre by 0.1 eV, or by 0.3 for an early metal's d and 0.7 for a metal's p."}, "notes": ["Our DFT code projects the states on free atoms' orbitals, made orthogonal by Löwdin's method, and our own script averages over energy, so counts and shares are approximate.", "A shell's centre is the mean energy of the middle 80% of its filled states, over all its element's atoms, and its marks are the means around their 10% and 90% points. Its count includes its share of the bonds, so a formally empty shell has one too.", "In our tests against measurement (in arXiv:1505.05245 and arXiv:2007.11150), r²SCAN put the d states of Zn and Cd 1.6 to 3.2 eV too high.", "Energies are from the Fermi level, and states are counted down to −12 eV, or −17 for Zn 3d, Ge 4s and Ge 4p. A shell may have gaps between its marks, so its centre is a mean and needn't be a level. Weight in a distant band can pull a mark far out, and the centre too.", "Densities of states are of both spins, and are converged to about 5%, except beside narrow peaks and in dips. Those at the Fermi level are averaged over about 0.1 eV, so beside a steep edge they take in its tail.", "The rest of the states lies in shells that aren't named, such as most elements' outer s, or in no orbital, as between the atoms. Most metals' empty p shells aren't projected on, so their neighbours' counts and shares take in part of that weight.", "The empty d shell of Sr is projected on for the shares, and not for the counts.", "The d shell of Sr is wide enough to take in part of the neighbours' states, so its weight at the Fermi level can be too high.", "These states are calculated without spin–orbit coupling, which would split Au 5d."], "values": {"filled_shells": {"Au 5d": {"electrons_per_atom": 9.6, "centre_eV": -5.22, "lower_mark_eV": -6.4, "upper_mark_eV": -3.5}, "Zn 3d": {"electrons_per_atom": 10.0, "centre_eV": -7.52, "lower_mark_eV": -7.6, "upper_mark_eV": -7.3}, "Ge 4s": {"electrons_per_atom": 1.7, "centre_eV": -8.47, "lower_mark_eV": -10.7, "upper_mark_eV": -2.5}, "Ge 4p": {"electrons_per_atom": 3.3, "centre_eV": -3.11, "lower_mark_eV": -6.6, "upper_mark_eV": -0.6}}, "states_at_the_fermi_level_per_eV_per_atom": 0.33, "mean_states_per_eV_per_atom_in_ranges_from_the_fermi_level": {"−1.5 to 0 eV": 0.43, "−0.3 to 0 eV": 0.3, "0 to 0.3 eV": 0.29, "0 to 1.5 eV": 0.26}, "shares_at_the_fermi_level_percent": {"Ge 4p": 56, "Sr 4d": 15, "Au 5d": 11, "Ge 4s": 7, "the rest": 11}, "states_at_the_fermi_level_per_eV_per_atom_of_its_element": {"Sr 4d": 0.25, "Au 5d": 0.12, "Zn 3d": 0.012, "Ge 4s": 0.056, "Ge 4p": 0.46}}, "structure": {"cell": {"a": 4.411, "c": 10.875}, "sites": [["Sr", "2g", 0, 0.5, 0.2473], ["Au", "1a", 0, 0, 0], ["Au", "2g", 0, 0.5, 0.6335], ["Zn", "1b", 0.5, 0.5, 0], ["Ge", "1c", 0.5, 0.5, 0.5], ["Ge", "1d", 0, 0, 0.5], ["Ge", "2g", 0, 0.5, 0.8677]], "relaxed_in": "r²SCAN", "starting_structure": "a calculated one from the Alexandria database"}, "ground_state": {"method": "r²SCAN", "program": "our DFT code", "energy_above_hull_meV_per_atom": 13, "magnetic_order": "none"}, "notes_on_the_results": {"notes": ["Within 1.5 eV of the Fermi level the density of states, per eV and atom and averaged over about 0.1 eV, is highest (0.55) at −1.30 eV. Within 1.5 eV of the Fermi level it is lowest (0.21) at +0.80 eV."]}, "run_times": {"this_property": ["Our DFT code, r²SCAN single point with density of states, 2 runs (10 atoms, 256 k-points, 1,350-point k-mesh for the density of states): 33 to 35 s each on 16 vCPUs (AMD EPYC).", "Of these, the runs added for the analysis of the shells (methods run: r²SCAN) used 8.8 vCPU-minutes.", "Of these, the runs added for the analysis of the Fermi level (methods run: r²SCAN) used 9.3 vCPU-minutes.", "A calculation may also rest on runs that weren't added for it."]}}